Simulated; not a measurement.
{"formula": "C12H11Br2CuN3", "space_group": "P2_1", "property": "relaxed structure and formation energy", "method": {"name": "r²SCAN+rVV10", "program": "dft", "known_error": "On molecular and organic crystals with hydrogen in our tests, none with a Hubbard U, it put 14 formation energies 0.1 eV per atom below their measured enthalpies, and made volumes 5% too small, on average. Its competing phases and elements may have used one too. Put on one zero, their energies agreed within 0.13 meV per atom in nine of ten, but about one magnetic run in fifty ended in another state."}, "notes": ["The hull is built from a list of measured and predicted phases of these elements, in the same method. Most of those were relaxed by a learned potential and then loosely by DFT, which in a few left the potential's cell as it was.", "In our tests the cohesive energies of 22 transition metals missed by 0.4 eV per atom on average, and a compound carries its elements' errors in proportion.", "The formation energy leaves out zero-point energy, which matters with so much hydrogen.", "An organic compound can lie far above the hull and still keep, since its bonds change only over high barriers.", "The groups are judged by their atoms' distances, and leave out bonds to metals.", "A label such as C1 counts that element's sites, in the structure's order.", "The formation energy is relative to fcc Cu, graphite, N₂ molecules, H₂ molecules and solid Br₂.", "Our list of phases has no other structure of this formula, so none was compared.", "r²SCAN binds monovalent Cu in halides too weakly against divalent Cu and the metal, by 0.3 to 0.5 eV for each Cu atom in our tests against measurement. So it makes the real CuCl, CuBr and CuI unstable, and halides with less Cu too stable.", "Without a U, the gap in r²SCAN+rVV10 of a compound with moments on an open d shell can be several times too narrow.", "r²SCAN+rVV10 can choose the wrong magnetic order, or give one to a crystal that really has none."], "caution": "Some of these results are doubtful; see the notes after them.", "values": {"formation_energy_eV_per_atom": -0.017, "energy_above_hull_meV_per_atom": 281, "cohesive_energy_eV_per_atom": 4.83, "band_gap_eV": 1.39, "gap_is_direct": false, "least_direct_gap_eV": 1.43, "density_g_per_cm3": 2.21, "volume_Å3_per_atom": 10.92, "magnetic_order": "ferromagnetic", "kind_of_order_is_decided_in_this_method": false, "net_moment_μB_per_formula_unit": 1.0, "covalent_groups_of_non_metals_per_formula_unit": {"C12H11BrN3": 1}, "dimensions_of_bonding": 1, "is_polar": true, "nearest_neighbours_Å": {"C–H": 1.08, "C–N": 1.29, "C–C": 1.38, "C–Br": 1.89, "Cu–N": 1.96, "Cu–Br": 2.48}, "neighbours": {"Cu": "3 N (1 at 1.96, 1 at 2.00 and 1 at 2.03 Å) and 2 Br at 2.48 and 2.82 Å [CuN₃Br₂ square pyramid]", "C1, C4, C6 and C12": "1 H at 1.08 Å and 2 C at 1.38 to 1.40 Å (C–C–C 104 to 120°)", "C2 and C10": "1 N at 1.35 to 1.38 Å and 2 C at 1.39 to 1.50 Å", "C3, C7 and C11": "1 H at 1.08 to 1.09 Å, 1 N at 1.29 to 1.34 Å and 1 C at 1.38 to 1.42 Å (N–C–C 108 to 123°)", "C5": "2 H at 1.09 and 1.10 Å (108° apart) and 2 C at 1.50 and 1.52 Å (C–C–C 114°)", "C8": "2 H at 1.10 Å (108° apart), 1 N at 1.44 Å and 1 C at 1.52 Å (N–C–C 110°)", "C9": "2 C at 1.40 Å (109° apart) and 1 Br at 1.89 Å", "N1, N2 and N3": "2 C at 1.29 to 1.44 Å (108 to 122° apart) and 1 Cu at 1.96 to 2.03 Å", "H1, H2, H3, H4, H5, H6, H7, H8, H9, H10 and H11": "1 C at 1.08 to 1.10 Å", "Br1": "2 Cu at 2.48 and 2.82 Å (103° apart)", "Br2": "1 C at 1.89 Å"}, "shortest_distances_of_other_pairs_Å": {"Cu–C": 2.78}, "lowest_mixture_of_other_formulas": [{"formula": "NH4Br", "space_group": "P-43m", "share_of_atoms": 0.414, "formation_energy_eV_per_atom": -0.6, "structure_is_from": "the Materials Project"}, {"formula": "C", "share_of_atoms": 0.414}, {"formula": "NH3", "space_group": "P2_13", "share_of_atoms": 0.138, "formation_energy_eV_per_atom": -0.365, "structure_is_from": "the Materials Project"}, {"formula": "Cu", "share_of_atoms": 0.035}], "energy_above_that_mixture_meV_per_atom": 281}, "structure": {"cell": {"a": 8.812, "b": 6.471, "c": 11.109, "beta": 90.22}, "sites": [["Cu", "2a", 0.1254, -0.0047, 0.4403], ["C", "2a", 0.0234, 0.6361, 0.9207], ["C", "2a", 0.0652, 0.1174, 0.1829], ["C", "2a", 0.1314, 0.4472, 0.7209], ["C", "2a", 0.1708, 0.562, 0.9226], ["C", "2a", 0.223, 0.2026, 0.1827], ["C", "2a", 0.2251, 0.4633, 0.8208], ["C", "2a", 0.2461, 0.9686, 0.7028], ["C", "2a", 0.343, 0.054, 0.2309], ["C", "2a", 0.3903, 0.9981, 0.7533], ["C", "2a", 0.4056, 0.0345, 0.5565], ["C", "2a", 0.4382, 0.0545, 0.4323], ["C", "2a", 0.4933, 0.0419, 0.6616], ["N", "2a", 0.0099, 0.0252, 0.2827], ["N", "2a", 0.2566, 0.9916, 0.5831], ["N", "2a", 0.3254, 0.0308, 0.3587], ["H", "2a", 0.0251, 0.2098, 0.0008], ["H", "2a", 0.1396, 0.9379, 0.7469], ["H", "2a", 0.1695, 0.3711, 0.6398], ["H", "2a", 0.2259, 0.3434, 0.2374], ["H", "2a", 0.2415, 0.5795, 1.002], ["H", "2a", 0.2518, 0.2447, 0.0906], ["H", "2a", 0.3376, 0.3967, 0.8176], ["H", "2a", 0.3305, 0.9025, 0.1871], ["H", "2a", 0.3866, 0.5732, 0.3321], ["H", "2a", 0.4559, 0.1146, 0.2096], ["H", "2a", 0.4473, 0.5881, 0.5993], ["Br", "2a", 0.0997, 0.5606, 0.4327], ["Br", "2a", 0.4339, 0.9902, 0.9197]], "relaxed_in": "r²SCAN+rVV10", "before_relaxation": {"source": "a measured one from the Crystallography Open Database", "space_group": "P2_1", "cell": {"a": 8.908, "b": 6.664, "c": 11.148, "beta": 90.79}, "sites": [["Cu", "2a", 0.1237, 0, 0.4448], ["C", "2a", 0.0249, 0.6354, 0.9178], ["C", "2a", 0.0636, 0.1172, 0.1846], ["C", "2a", 0.1289, 0.4479, 0.7238], ["C", "2a", 0.1688, 0.5645, 0.9247], ["C", "2a", 0.2214, 0.1997, 0.1862], ["C", "2a", 0.2221, 0.4644, 0.8238], ["C", "2a", 0.2462, 0.9723, 0.7071], ["C", "2a", 0.3416, 0.0529, 0.2321], ["C", "2a", 0.3914, 0.9966, 0.7565], ["C", "2a", 0.4042, 0.0347, 0.5618], ["C", "2a", 0.4336, 0.0508, 0.4363], ["C", "2a", 0.4903, 0.0401, 0.6658], ["N", "2a", 0.0098, 0.0251, 0.2836], ["N", "2a", 0.255, 0.9953, 0.588], ["N", "2a", 0.3217, 0.0315, 0.3651], ["H", "2a", 0.0159, 0.1997, 0.0139], ["H", "2a", 0.1576, 0.9445, 0.7506], ["H", "2a", 0.1656, 0.3774, 0.6562], ["H", "2a", 0.224, 0.3212, 0.2373], ["H", "2a", 0.2295, 0.5825, 0.9946], ["H", "2a", 0.2472, 0.2413, 0.1037], ["H", "2a", 0.3203, 0.4087, 0.8238], ["H", "2a", 0.3295, 0.921, 0.1922], ["H", "2a", 0.4053, 0.5676, 0.3267], ["H", "2a", 0.443, 0.105, 0.2148], ["H", "2a", 0.4681, 0.5747, 0.5925], ["Br", "2a", 0.0998, 0.566, 0.4328], ["Br", "2a", 0.4357, 0.9902, 0.922]]}}, "measured": ["Measured at 200 K: a = 8.908 Å, b = 6.664 Å, c = 11.148 Å and β = 90.79° (Li et al., Dalton Transactions, 2008; COD 7004583). The relaxed volume is 4.3% smaller. In the measured cell, the relaxed fractional coordinates put every atom but H within 0.08 Å of its measured place, and every H within 0.23 Å. A measured place of H is often rough, above all where it was found with X-rays, which hardly see H and put it too near the atom that it is bonded to."], "notes_on_the_results": {"notes": ["DFT reaches this structure both by itself and after a learned potential has taken the relaxation's first steps. No distortion of lower symmetry was looked for, except any that an order of spins or orbitals brings, so the crystal may be unstable against one.", "Another state ties with parallel spins, which are shown by convention.", "Through its 3 N and 2 Br, Cu shares corners with 2 Cu (Cu–Br–Cu 103°). That count leaves out C.", "The strongest bonds, judged by their lengths, form chains, and the shortest contact between those is H–H at 2.30 Å. Between atoms other than H it is C–C at 3.38 Å.", "The magnetic order is undecided, since the lowest states are too close to rank with confidence.", "The band gap is indirect, from Γ to the zone-boundary point k = (0.5, 0, −0.5). Both edges of the gap belong to the minority spin. The least direct gap within one spin lies at the zone-boundary point k = (0.5, 0, 0). Here k is in the reciprocal axes of the conventional cell."]}, "run_times": {"relaxation_and_ground_state": ["The learned potential PET-MAD, first guess at the structure, which DFT may not use (58 atoms): 23 s on 4 vCPUs (Intel Xeon).", "r²SCAN+rVV10 single point, 15 runs: from 10 s (58 atoms, 12 k-points, light settings) to 39 s (116 atoms, 9 k-points, spin-polarised, light settings) on 16 vCPUs (AMD EPYC), summing to 5.5 min.", "r²SCAN+rVV10 relaxation, 6 runs (spin-polarised): from 31 s (58 atoms, 18 k-points, 2 steps) to 2.8 min (116 atoms, 36 k-points, 2 steps) on 16 vCPUs (AMD EPYC), summing to 8.2 min.", "r²SCAN+rVV10 single point with band energies, 2 runs (58 atoms, 72 k-points, spin-polarised): 1.8 min (bands at 34 k-points) and 2.5 min (bands at 67 k-points) on 16 vCPUs (AMD EPYC).", "Together these used 4.8 vCPU-hours."]}}